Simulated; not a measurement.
{"formula": "MgHgSe2", "space_group": "Pna2_1", "property": "band gap", "method": {"name": "HSE06, without phonons or spin–orbit coupling, but for the values that name the coupling", "program": "dft", "known_error": "In our tests on 150 semiconductors to which it gave 1 to 4 eV, HSE06 missed the measured gap by 0.3 eV on average, and was up to about 1 eV too narrow in ionic ones."}, "notes": ["The change that spin–orbit coupling makes to the gap is from HSE06 made self-consistent with it.", "In our tests on 16 gaps under 4 eV, HSE06 with the coupling was 0.2 eV narrower than measured on average, and it can be 1 eV narrower in an ionic crystal."], "structure": {"cell": {"a": 7.405, "b": 8.5, "c": 6.979}, "sites": [["Mg", "4a", 0.084, 0.1243, 0], ["Hg", "4a", 0.0863, 0.6238, 0.0024], ["Se", "4a", 0.0766, 0.119, 0.3673], ["Se", "4a", 0.0884, 0.6323, 0.3841]], "relaxed_in": "r²SCAN+rVV10", "starting_structure": "a calculated one from the Alexandria database"}, "values": {"band_gap_eV": 1.75, "gap_type": "direct", "valence_top_at": "Γ", "conduction_bottom_at": "Γ", "least_direct_gap_eV": 1.75, "band_gap_with_spin_orbit_eV": 1.64, "least_direct_gap_with_spin_orbit_eV": 1.64}, "ground_state": {"method": "r²SCAN+rVV10", "program": "dft", "energy_above_hull_meV_per_atom": 37, "band_gap_eV": 1.28, "band_gap_with_spin_orbit_eV": 1.18, "magnetic_order": "none"}, "run_times": {"this_property": ["HSE06 single point with band energies (16 atoms, 36 k-points, bands at 2 k-points): 59 s on 16 vCPUs (AMD EPYC).", "HSE06 single point (16 atoms, 8 k-points): 18 s on 16 vCPUs (AMD EPYC).", "HSE06+SOC single point (16 atoms, 8 k-points): 1.8 min on 16 vCPUs (AMD EPYC).", "Together these used 50 vCPU-minutes."]}}